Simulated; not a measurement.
{"formula": "Co2ZrIn", "space_group": "Fm-3m", "property": "Bader charges", "method": {"name": "r²SCAN, with Bader's analysis of the density", "program": "our DFT code", "known_error": "In our tests on over 100 crystals, our DFT code's and VASP's mean charges of an element differed by 0.01 e in the median, and by about 0.3 e at most, in perchlorates, where our DFT code's match a calculation with all the electrons."}, "notes": ["A Bader charge is not an oxidation state: in a salt it's usually smaller, and in an alloy it also counts how the atoms share the space.", "Our own script averages the atoms' charges, and gives any maximum of the density on a bond between two like atoms of a non-metal or metalloid to those atoms.", "Electrons between the atoms, as in an electride, count as an atom's unless the density has a maximum there.", "The remaining notes are on the crystal's structure and ground state.", "r²SCAN can give a metal moments that are too large, or that the real one lacks, and can choose the wrong order."], "caution": "The crystal's structure or ground state is in some doubt; see the notes after the results.", "structure": {"cell": {"a": 6.3}, "sites": [["Co", "8c", 0.25, 0.25, 0.25], ["Zr", "4a", 0, 0, 0], ["In", "4b", 0.5, 0.5, 0.5]], "relaxed_in": "r²SCAN", "starting_structure": "a calculated one from the Open Quantum Materials Database"}, "values": {"mean_charges_e": {"Co": -0.68, "Zr": 1.42, "In": -0.05}, "mean_basin_volumes_Å3": {"Co": 15.5, "Zr": 13.8, "In": 17.8}}, "ground_state": {"method": "r²SCAN", "program": "our DFT code", "energy_above_hull_meV_per_atom": 0, "magnetic_order": "antiferromagnetic"}, "notes_on_the_results": {"notes": ["The remaining notes are on the crystal's structure and ground state.", "In its magnetic order, a distortion strains the crystal by up to 1.9%, which is averaged out in the structure that is given."]}, "run_times": {"this_property": ["Our DFT code, r²SCAN single point with Bader charges (8 atoms, 720 k-points, spin-polarised): 46 s on 4 vCPUs (AMD EPYC)."]}}